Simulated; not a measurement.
{"formula": "Na2LiCuBr5", "space_group": "Cmc2_1", "property": "relaxed structure and formation energy", "method": {"name": "r²SCAN+U+rVV10 (U = 3 eV on Cu)", "program": "dft", "known_error": "On oxides, oxysalts and halides of mono- and divalent Cu in our tests, each left out of the fit of its elements' energies, it missed measured formation enthalpies by 0.02 eV per atom on average. Its competing phases and elements may have used any of our builds. Put on one zero, their energies agreed within 0.13 meV per atom in nine of ten, but about one magnetic run in fifty ended in another state."}, "notes": ["The hull is built from a list of measured and predicted phases of these elements, in the same method. Most of those were relaxed by a learned potential and then loosely by DFT, which in a few left the potential's cell as it was.", "The energies of the metals with a U, and of O₂, F₂ and Cl₂, each have a shift that is fitted to measured formation enthalpies.", "A label such as Na1 counts that element's sites, in the structure's order.", "The formation energy is relative to bcc Na, bcc Li, Cu's fitted energy and solid Br₂.", "Our list of phases has no other structure of this formula, so none was compared.", "In our tests on five chlorides and bromides, the gap in r²SCAN with a U was up to 1.5 eV too narrow.", "r²SCAN+U+rVV10 can choose the wrong magnetic order, or give one to a crystal that really has none."], "caution": "Some of these results are doubtful; see the notes after them.", "structure": {"cell": {"a": 3.987, "b": 19.348, "c": 11.326}, "sites": [["Na", "4a", 0, 0.0974, 0], ["Na", "4a", 0, 0.1137, 0.3611], ["Li", "4a", 0, 0.2284, 0.6825], ["Cu", "4a", 0, 0.4053, 0.1586], ["Br", "4a", 0, 0.0338, 0.7388], ["Br", "4a", 0, 0.3218, 0.3275], ["Br", "4a", 0, 0.3023, 0.0259], ["Br", "4a", 0, 0.3555, 0.6803], ["Br", "4a", 0, 0.5215, 0.4829]], "relaxed_in": "r²SCAN+U+rVV10 (U = 3 eV on Cu)", "before_relaxation": {"source": "a calculated one from the Alexandria database", "space_group": "Cmc2_1", "cell": {"a": 3.943, "b": 20.501, "c": 12.26}, "sites": [["Na", "4a", 0, 0.1302, 0], ["Na", "4a", 0, 0.1627, 0.3532], ["Li", "4a", 0, 0.2092, 0.7026], ["Cu", "4a", 0, 0.4448, 0.0991], ["Br", "4a", 0, 0.0358, 0.7054], ["Br", "4a", 0, 0.3052, 0.3446], ["Br", "4a", 0, 0.3301, 0.0394], ["Br", "4a", 0, 0.3352, 0.6778], ["Br", "4a", 0, 0.485, 0.4465]]}}, "values": {"formation_energy_eV_per_atom": -1.285, "energy_above_hull_meV_per_atom": 51, "band_gap_eV": 0.7, "gap_is_direct": false, "least_direct_gap_eV": 0.82, "density_g_per_cm3": 3.92, "volume_Å3_per_atom": 24.27, "magnetic_order": "antiferromagnetic", "kind_of_order_is_decided_in_this_method": true, "net_moment_μB_per_formula_unit": 0.0, "dimensions_of_bonding": 3, "is_polar": true, "nearest_neighbours_Å": {"Cu–Br": 2.44, "Li–Br": 2.46, "Na–Br": 2.92}, "neighbours": {"Na1": "8 Br (7 at 3.00 to 3.20 and 1 at 3.71 Å) [1 more Br at 3.98 Å]", "Na2": "7 Br at 2.92 to 3.18 Å", "Li": "5 Br (1 at 2.46, 2 at 2.73 and 2 at 2.76 Å) [LiBr₅ square pyramid]", "Cu": "5 Br (1 at 2.44, 3 at 2.49 and 1 at 2.50 Å) [CuBr₅ trigonal bipyramid]", "Br1": "2 Cu at 2.49 Å (107° apart) and 3 Na (1 at 3.17, 1 at 3.20 and 1 at 3.71 Å)", "Br2 and Br3": "1 Cu at 2.49 to 2.50 Å, 2 Li at 2.73 to 2.76 Å and 2 Na at 3.18 to 3.20 Å", "Br4": "1 Li at 2.46 Å and 4 Na (2 at 2.92 and 2 at 3.00 Å)", "Br5": "1 Cu at 2.44 Å and 4 Na (2 at 3.01 and 2 at 3.05 Å)"}, "shortest_distances_of_other_pairs_Å": {"Li–Cu": 3.28, "Na–Cu": 3.93, "Na–Na": 3.99, "Li–Li": 3.99, "Cu–Cu": 3.99}, "lowest_mixture_of_other_formulas": [{"formula": "NaBr", "space_group": "Fm-3m", "share_of_atoms": 0.444, "formation_energy_eV_per_atom": -1.8, "structure_is_from": "the Materials Project"}, {"formula": "CuBr2", "space_group": "C2/m", "share_of_atoms": 0.333, "formation_energy_eV_per_atom": -0.451, "structure_is_from": "the Materials Project"}, {"formula": "LiBr", "space_group": "Fm-3m", "share_of_atoms": 0.222, "formation_energy_eV_per_atom": -1.736, "structure_is_from": "the Materials Project"}], "energy_above_that_mixture_meV_per_atom": 51}, "notes_on_the_results": {"notes": ["DFT reaches this structure both by itself and after a learned potential has taken the relaxation's first steps. No distortion of lower symmetry was looked for, except any that an order of spins or orbitals brings, so the crystal may be unstable against one.", "The crystal's relaxation moved far from the starting structure.", "Through its 8 Br, Na1 shares faces with 4 Na, edges with 1 Li and 4 Cu, and corners with 6 Na and 4 Li. Through its 7 Br, Na2 shares faces with 4 Na, edges with 1 Li and 2 Cu, and corners with 4 Na, 4 Li and 2 Cu. Through its 5 Br, Li shares edges with 2 Na, 2 Li and 2 Cu, and corners with 8 Na. Through its 5 Br, Cu shares edges with 6 Na and 2 Li, and corners with 2 Na and 2 Cu (Cu–Br–Cu 107°).", "Occupations of the d shells' natural orbitals, out of 1 for each spin, with U = 3 eV on Cu: Cu, majority 1.00 × 4, 0.99 and minority 1.00 × 2, 0.99 × 2, 0.59.", "The electrons with a U may settle in several states, and this is the lowest that a search found in this cell.", "The band gap is indirect, from a point near k = (0.15, 0.17, 0.5) to the zone-boundary point k = (0, 1, 0.5). The least direct gap lies at the zone-boundary point k = (0, 1, 0.5). Here k is in the reciprocal axes of the conventional cell."]}, "run_times": {"relaxation_and_ground_state": ["The learned potential PET-MAD, first guess at the structure, which DFT may not use (18 atoms): 16 s on 4 vCPUs (AMD EPYC).", "r²SCAN+U+rVV10 single point, 7 runs (18 atoms): from 19 s (40 k-points, light settings) to 2.2 min (20 k-points, spin-polarised) on 4 vCPUs (Intel Xeon), summing to 5.8 min.", "r²SCAN+U+rVV10 single point, 20 runs (spin-polarised): from 9 s (18 atoms, 60 k-points, light settings) to 69 s (18 atoms, 120 k-points) on 16 vCPUs, summing to 9.6 min.", "r²SCAN+U+rVV10 search for the lowest filling of the orbitals, 3 runs (18 atoms, 10 k-points, spin-polarised, light settings): 48 s to 13 min each on 4 vCPUs (Intel Xeon), summing to 17 min.", "r²SCAN+U+rVV10 relaxation, 4 runs (18 atoms, spin-polarised): from 29 s (81 k-points, 2 steps) to 1.8 min (80 k-points, 11 steps) on 16 vCPUs (Intel Xeon), summing to 4.1 min.", "r²SCAN+U+rVV10 single point with band energies, 3 runs (18 atoms, 120 k-points, spin-polarised): from 61 s (bands at 30 k-points) to 77 s (bands at 110 k-points) on 16 vCPUs (Intel Xeon), summing to 3.6 min.", "Together these used 6.2 vCPU-hours."]}}